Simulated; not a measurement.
{"material": "amorphous Si₅₉Na₃₃B₈ oxide", "nominal_atomic_percent": {"B": 3.25, "Na": 13.39, "O": 59.43, "Si": 23.94}, "how_its_cells_were_made": "The learned potential PET-MAD-S 1.6 cooled 6 melts of about 99 atoms (starting temperature 4100 to 4300 K) at 110 to 120 K/ps, with its pressure corrected to DFT's, to 45% of their starting temperature, and then to 300 K in a few ps. VASP, in r²SCAN+rVV10 without spin, then relaxed each glass's atoms and volume at 0 K. Springs kept the hot anions from pairing. So fast a quench leaves more disorder than a real glass has, and the composition may really crystallise or unmix.", "cell": "Number 6 of 6. One cell's values scatter about the glass's.", "atoms_in_the_cell": {"B": 3, "Na": 13, "O": 59, "Si": 24}, "structure": {"method": "A learned potential's quench, last relaxed in r²SCAN+rVV10 by our DFT code.", "cubic_cell_side_angstrom": 11.005, "positions_angstrom": {"B": [[2.88, 8.88, 1.52], [10.81, 6.05, 6.68], [6.78, 1.98, 8.99]], "Na": [[8.4, 2.33, 3.57], [2.44, 4.43, 5.89], [2.86, 8.04, 7.0], [4.18, 2.38, 7.69], [10.82, 8.46, 4.69], [10.47, 7.91, 8.65], [8.56, 4.21, 9.57], [3.64, 10.75, 3.6], [9.29, 1.96, 0.33], [7.77, 10.25, 9.94], [5.45, 5.19, 4.65], [5.02, 7.23, 2.3], [5.03, 6.08, 8.15]], "O": [[1.47, 9.09, 1.56], [9.49, 6.14, 7.28], [6.81, 2.55, 5.16], [10.76, 7.84, 0.04], [8.89, 9.31, 8.21], [4.97, 0.88, 5.93], [8.89, 6.43, 4.8], [8.35, 9.23, 2.78], [4.75, 1.75, 3.5], [10.87, 1.95, 3.81], [5.4, 9.35, 6.33], [7.13, 7.35, 6.71], [3.42, 3.38, 1.8], [5.46, 1.64, 9.39], [1.92, 0.74, 2.62], [10.55, 10.44, 3.36], [4.61, 6.83, 6.0], [0.12, 4.75, 6.26], [1.26, 0.05, 5.12], [3.17, 0.48, 9.7], [7.55, 4.96, 3.12], [1.5, 10.95, 7.7], [1.67, 3.99, 3.68], [8.34, 6.99, 11.0], [8.63, 9.25, 5.43], [2.32, 3.38, 8.0], [4.39, 3.44, 5.62], [8.35, 3.95, 0.8], [6.69, 2.83, 7.83], [10.05, 10.12, 0.84], [0.2, 3.34, 1.56], [1.58, 3.99, 10.4], [8.54, 0.82, 2.08], [10.06, 0.03, 6.58], [6.66, 10.59, 4.39], [7.3, 4.86, 6.25], [0.5, 2.16, 6.48], [4.6, 1.2, 0.88], [0.85, 1.62, 9.62], [3.61, 8.87, 2.61], [9.65, 6.56, 2.27], [9.05, 3.0, 6.51], [10.52, 5.38, 0.04], [5.89, 7.81, 10.82], [4.17, 8.11, 8.79], [1.78, 5.43, 1.55], [0.94, 9.97, 10.05], [0.59, 7.1, 6.6], [10.69, 3.59, 8.55], [6.06, 3.18, 1.92], [7.88, 1.63, 9.58], [6.79, 5.63, 9.36], [6.27, 5.65, 1.0], [3.36, 8.66, 0.23], [7.39, 0.06, 6.87], [3.85, 5.58, 3.28], [5.32, 10.17, 10.27], [10.01, 4.32, 3.68], [6.48, 8.01, 4.33]], "Si": [[4.66, 2.39, 1.98], [9.02, 5.58, 3.41], [6.8, 6.48, 10.67], [1.63, 0.24, 9.31], [2.79, 4.67, 2.61], [7.09, 4.38, 1.6], [0.78, 4.56, 0.63], [8.75, 10.11, 6.88], [9.77, 6.69, 0.64], [8.2, 6.23, 6.3], [0.25, 3.38, 3.19], [7.56, 9.24, 4.17], [0.57, 0.54, 6.5], [10.56, 3.37, 6.94], [5.8, 7.83, 5.86], [4.61, 8.64, 10.19], [1.22, 3.14, 9.08], [0.38, 9.29, 0.41], [5.16, 2.24, 5.0], [6.11, 10.74, 5.93], [0.74, 0.55, 3.6], [7.45, 3.26, 6.49], [9.32, 10.49, 2.26], [4.65, 0.63, 10.37]]}}, "density": {"method": "The volume that VASP's r²SCAN+rVV10 gave after the learned potential's quench.", "known_error": "It was 4% from the measured density (root mean square) in 45 oxide glasses and dense films.", "g_per_cm3": 2.43}, "thermal_conductivity": {"method": "Calculated by the harmonic theory of Allen and Feldman, in r²SCAN+rVV10 without spin, by our plane-wave PAW DFT code. That relaxed the cell's atoms again at its volume, to 0.003 eV/Å, and found its force constants by perturbation theory, at 500 eV and Γ. They were interpolated to 4×4×4 wavevectors, with the long-ranged forces of the Born charges. A mode's diffusivity sums its couplings to the others by the heat flux, and we gave that sum's delta function a Gaussian's standard deviation of 1.4 meV, which is four spacings of the lower half of the modes. The modes have Bose–Einstein statistics, and the structure is frozen at every temperature. Anharmonicity, the long free paths of sound waves, any electrons' heat and a film's interfaces are left out.", "known_error": "It usually reads low, and it failed its check on films. For about 55 bulk oxide glasses at room temperature, it gave a median 0.8 of the measured value, and 0.65 to 1.1 for eight in ten. About a quarter of those were measured as diffusivities, which we multiplied by our own heat capacities. For 19 oxide and nitride films the median was 0.8 too, but that range was 0.5 to 1.6, and it predicted the changes between one laboratory's films no better than assuming none. In–Zn and In–Ga–Zn oxides read 0.45 to 0.75, and no oxide of Hf or Zr could be checked. Other temperatures are nearly unchecked, and the cold values can be much lower still, as Si₃N₄'s was at 100 K.", "at_300_k_w_per_m_k": 0.789, "along_x_y_and_z_at_300_k_w_per_m_k": [0.797, 0.81, 0.76], "by_temperature_w_per_m_k": {"100 K": 0.421, "150 K": 0.566, "200 K": 0.665, "250 K": 0.735, "300 K": 0.789, "400 K": 0.864, "500 K": 0.913, "600 K": 0.945}}, "dielectric_response": {"method": "Perturbation theory in r²SCAN+rVV10 by our DFT code, on a shifted 2×2×2 mesh, with the ions' part from the harmonic modes at Γ. One soft mode can dominate that part in a cell.", "known_error": "These weren't themselves checked against measurements. In 356 oxide cells both constants were a median 2% above those of a method in VASP, whose static constant erred by about 25% against measured oxides. That one was 1.6 to 1.8 times too high for five of nine films with much La or Zr, and only 0.4 to 0.6 of the four highest measured constants, those of Nb₂O₅, SrTa₂O₆, LaLuO₃ and a bismuth borate.", "electronic_dielectric_constant": 2.27, "static_dielectric_constant": 6.12, "mean_born_charges_e": {"B": 2.05, "Na": 1.08, "O": -1.6, "Si": 3.08}}, "run_times": ["r²SCAN+rVV10 relaxation, perturbation theory with a field and Allen–Feldman sums in our DFT code (99 atoms): 390 s on 16 vCPUs (AMD EPYC)."]}